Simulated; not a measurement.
{"formula": "Ag3InAl2Se6", "space_group": "I-4", "property": "dielectric response", "method": {"name": "r²SCAN perturbation theory for the field, and r²SCAN+rVV10 finite displacements for the vibrations, at 0 K", "program": "dft"}, "notes": ["In our tests on crystals that have gaps under 1.5 eV and no Pb or Bi, the electronic permittivity was up to 40% off.", "The indices and the reflectance, at normal incidence, hold well below the gap and above the vibrations, and the polarisability is by Clausius and Mossotti's relation. A single permittivity is a mean over directions, and the single index and the reflectance follow from the mean electronic permittivity. The principal indices are listed lowest first, and the birefringence is their spread.", "Tensors have x along a and y in the plane of a and b, and a Born tensor is that of the atom at its site's listed position, with a row for each direction of the field. An element's sites are numbered in the structure's order.", "The listed frequencies are harmonic, at Γ and transverse, with each degenerate set given once. Stability away from Γ wasn't calculated.", "The static permittivity is for a cell that keeps its shape, so it leaves out any part from a piezoelectric strain.", "The remaining notes are on the crystal's structure and ground state.", "r²SCAN+rVV10 puts Cu's and Ag's filled d levels too high, so such a compound's gap is typically 0.6 to 1.1 eV too narrow, and can close."], "caution": "Some of these results are doubtful; see the notes after them.", "structure": {"cell": {"a": 6.024, "c": 33.53}, "sites": [["Ag", "2a", 0, 0, 0], ["Ag", "2c", 0, 0.5, 0.25], ["Ag", "4e", 0, 0, 0.3365], ["Ag", "4f", 0, 0.5, 0.5792], ["In", "4e", 0, 0, 0.166], ["Al", "2b", 0, 0, 0.5], ["Al", "2d", 0, 0.5, 0.75], ["Al", "4f", 0, 0.5, 0.0804], ["Se", "8g", 0.2134, 0.2517, 0.4601], ["Se", "8g", 0.2269, 0.2609, 0.12], ["Se", "8g", 0.2319, 0.2677, 0.7902]], "relaxed_in": "r²SCAN+rVV10", "starting_structure": "a guess, made by putting other elements into another crystal's structure, and relaxing or resizing it with learned potentials"}, "values": {"static_permittivity": 9.18, "electronic_permittivity": 6.67, "ionic_permittivity": 2.5, "refractive_index": 2.58, "principal_refractive_indices": [2.557, 2.596, 2.596], "birefringence": 0.039, "reflectance_below_the_gap": 0.195, "electronic_polarisability_Å3_per_formula_unit": 47.5, "static_permittivity_tensor": [[9.21, 0, 0], [0, 9.21, 0], [0, 0, 9.11]], "electronic_permittivity_tensor": [[6.74, 0, 0], [0, 6.74, 0], [0, 0, 6.54]], "born_charges_e": [{"site": "Ag1", "mean": 1.17, "tensor": [[1.24, -0.05, 0], [0.05, 1.24, 0], [0, 0, 1.03]]}, {"site": "Ag2", "mean": 1.15, "tensor": [[1.26, 0.02, 0], [-0.02, 1.26, 0], [0, 0, 0.93]]}, {"site": "Ag3", "mean": 1.14, "tensor": [[1.2, -0.09, 0], [0.08, 1.17, 0], [0, 0, 1.06]]}, {"site": "Ag4", "mean": 1.16, "tensor": [[1.24, 0.07, 0], [-0.03, 1.25, 0], [0, 0, 0.99]]}, {"site": "In", "mean": 2.83, "tensor": [[2.8, -0.06, 0], [0.08, 2.76, 0], [0, 0, 2.93]]}, {"site": "Al1", "mean": 2.61, "tensor": [[2.54, -0.17, 0], [0.17, 2.54, 0], [0, 0, 2.77]]}, {"site": "Al2", "mean": 2.46, "tensor": [[2.45, 0.47, 0], [-0.47, 2.45, 0], [0, 0, 2.49]]}, {"site": "Al3", "mean": 2.56, "tensor": [[2.53, 0.15, 0], [-0.4, 2.5, 0], [0, 0, 2.66]]}, {"site": "Se1", "mean": -1.93, "tensor": [[-1.76, 0, -0.06], [0.02, -2.11, 0.72], [-0.03, 0.62, -1.91]]}, {"site": "Se2", "mean": -1.87, "tensor": [[-1.7, 0.01, -0.04], [0.13, -2.06, 0.7], [-0.17, 0.6, -1.85]]}, {"site": "Se3", "mean": -1.9, "tensor": [[-1.75, 0, -0.12], [0.16, -2.08, 0.71], [-0.17, 0.59, -1.85]]}], "infrared_active_frequencies_cm-1": [18, 20, 23, 36, 41, 42, 47, 52, 55, 66, 71, 85, 91, 129, 134, 137, 146, 151, 153, 155, 155, 156, 158, 161, 181, 198, 213, 214, 221, 336, 340, 354, 354, 360, 362, 374], "permittivity_that_each_adds": [0.02, 0.02, 0.02, 0.0, 0.02, 0.01, 0.01, 0.01, 0.01, 0.01, 0.05, 0.02, 0.14, 0.27, 0.03, 0.13, 0.1, 0.18, 0.07, 0.01, 0.0, 0.01, 0.09, 0.0, 0.0, 0.0, 0.29, 0.0, 0.11, 0.09, 0.3, 0.0, 0.32, 0.12, 0.0, 0.03], "other_optical_frequencies_cm-1": [40, 46, 74, 135, 152, 152, 157, 173, 184, 199, 211, 230, 362], "highest_polar_longitudinal_frequency_cm-1": 381}, "ground_state": {"method": "r²SCAN+rVV10", "program": "dft", "energy_above_hull_meV_per_atom": 1, "magnetic_order": "none"}, "notes_on_the_results": {"notes": ["The least direct gap is only 1.24 eV in r²SCAN, whose gaps are usually too narrow, so the electronic permittivity and the figures that follow from it may be too large. In our tests r²SCAN's ε∞ was 7% above measurement in GaAs, but 29% in Cu₂O, whose band edge has d states.", "Of the 2.50 that the ions add to the mean permittivity, 0.32 comes from the vibration at 354 cm⁻¹ (kinetic energy 82% Al and 17% Se), 0.30 from that at 340 cm⁻¹ (77% Al and 23% Se) and 0.29 from that at 213 cm⁻¹ (63% Se and 36% In). The lowest vibration that adds 0.1 or more is at 91 cm⁻¹ (51% Se, 30% Ag and 19% Al), and adds 0.14. The polar vibrations' mean frequency, weighted by what each adds and taken over inverse squares, is 156 cm⁻¹. That leaves out those under 52 cm⁻¹, which together add only 0.10.", "The lowest optical vibration's kinetic energy is 66% Ag and 32% Se, and the highest one's 88% Al and 11% Se.", "The lowest frequency is too near zero to tell whether the crystal would distort, since for such a vibration a real one under 20 cm⁻¹ can't be told from an imaginary one."], "on_the_method": {"known_error": "In our tests against measurements, in r²SCAN, electronic permittivities over 5, in transition metals' compounds, were typically 16% too high (12 crystals), and static ones under 20 in those compounds were 13% off (10, mostly measured at room temperature)."}}, "run_times": {"this_property": ["r²SCAN+rVV10 finite-difference Γ-point phonons with their ground state (24 atoms, 49 k-points): 15 min on 16 vCPUs (AMD EPYC).", "r²SCAN DFPT permittivity and Born charges with their ground state (24 atoms, 49 k-points, 200-point k-mesh for the density and further k-points of its own for the field's response): 12 min on 16 vCPUs (AMD EPYC).", "Together these used 7.1 vCPU-hours."]}}